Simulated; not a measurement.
{"formula": "Rb4AgZn3F12", "space_group": "Im-3m", "property": "band gap", "method": {"name": "HSE06, without phonons or spin–orbit coupling", "program": "The DFT code, with its own PAW data", "known_error": "We have no test on such magnets, and in our tests on 44 magnetic insulators of 3d metals HSE06 missed the measured gap by 0.7 eV on average."}, "notes": ["The remaining notes are on the crystal's structure and ground state.", "Without a U, r²SCAN can turn an insulating oxide or halide with moments into a metal.", "r²SCAN can give a metal moments that are too large, or that the real one lacks, and can choose the wrong order."], "caution": "The crystal's structure or ground state is in some doubt; see the notes after the results.", "values": {"band_gap_eV": 1.17, "gap_type": null, "least_direct_gap_eV": null, "sizes_of_the_largest_moments_within_atomic_spheres_μB": {"Ag": 0.65}}, "structure": {"cell": {"a": 8.35}, "sites": [["Rb", "8c", 0.25, 0.25, 0.25], ["Ag", "2a", 0, 0, 0], ["Zn", "6b", 0, 0.5, 0.5], ["F", "12d", 0.25, 0, 0.5], ["F", "12e", 0.2659, 0, 0]], "relaxed_in": "r²SCAN", "starting_structure": "a calculated one from the Alexandria database"}, "ground_state": {"method": "r²SCAN", "program": "dft", "energy_above_hull_meV_per_atom": 19, "band_gap_eV": 0.0, "magnetic_order": "ferromagnetic", "kind_of_order_is_decided_in_this_method": false}, "notes_on_the_results": {"notes": ["By itself the majority spin has a gap of 5.89 eV, and the minority spin one of 1.17.", "The band edges were sought over the whole zone, but the least direct gap wasn't.", "HSE06's state is the lowest that the DFT code found in a search among other orbitals, spin states and valences, in the ground state's cell and magnetic order.", "It lies 18 meV per atom below the state that HSE06 reaches without a search, which has no gap.", "Its orbitals appear to be complex ones, which carry currents even without spin–orbit coupling, since the DFT code gave up the symmetry between k and −k for them.", "Exact exchange can favour those in a structure that is held symmetric, whereas a distortion might favour real orbitals, with another gap.", "The search can miss a lower state, and doesn't try orders of the charges or orbitals that need a larger cell.", "The gap is from a k-mesh of 64 points, and changes by under 1% on one of 216.", "The structure was relaxed as a metal's, since r²SCAN leaves it no gap.", "The remaining notes are on the crystal's structure and ground state.", "The magnetic order is undecided, since the lowest states are too close to rank with confidence.", "The Ag ions lie on a symmetry axis and, by a rough count from the net moment, may have their d level partly filled. Uniform strains that split it led to no clearly lower state, but no run started from a Jahn–Teller distortion that alternates from ion to ion. So r²SCAN could have missed a gap that needs such a distortion, or an order of the orbitals or charges.", "The ground state's Fermi level lies about 0.3 eV below a gap of about 3.6 eV, with 1 hole between them for every 20 atoms. A functional without exact exchange, or a high symmetry, can spread out a carrier that the real crystal traps."]}, "run_times": {"this_property": ["HSE06 single point (20 atoms, 4×4×4 k-mesh, spin-polarised): 57 s on 16 vCPUs (Intel Xeon).", "HSE06 search for a lower state of the electrons (20 atoms, 4×4×4 k-mesh, spin-polarised): 17 min on 16 vCPUs (Intel Xeon).", "HSE06 single point with a search for the band edges (20 atoms, 4×4×4 k-mesh, spin-polarised): 9.8 min on 16 vCPUs (Intel Xeon).", "HSE06 single point with a search for the band edges, on a denser k-mesh (20 atoms, 6×6×6 k-mesh, spin-polarised): 9.2 min on 16 vCPUs (Intel Xeon).", "Together these used 9.9 vCPU-hours."]}}